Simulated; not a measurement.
{"formula": "Zr3Rh2IrZn3", "space_group": "P-62m", "property": "Mössbauer parameters", "of": {"nucleus": "193Ir"}, "method": {"name": "r²SCAN", "program": "dft", "known_error": "These runs use's own PAW data, which differ from the ground state's."}, "notes": ["Spin–orbit coupling is left out, which can move the gradients at and beside Ir. In our tests it moved some heavy elements' by next to nothing, and Bi's in Bi₂Se₃ by over half."], "structure": {"cell": {"a": 7.1, "c": 3.474}, "sites": [["Zr", "3f", 0.3974, 0, 0], ["Rh", "2d", "1/3", "2/3", 0.5], ["Ir", "1a", 0, 0, 0], ["Zn", "3g", 0.7336, 0, 0.5]], "relaxed_in": "r²SCAN", "starting_structure": "a calculated one from the Open Quantum Materials Database"}, "values": {"sites": {"Ir": {"isomer_shift_mm_per_s": 0.95, "quadrupole_splitting_mm_per_s": 2.23, "Vzz_1e21_V_per_m2": 14.5, "asymmetry": 0, "Vzz_axis": "along c"}}}, "ground_state": {"method": "r²SCAN", "program": "dft", "energy_above_hull_meV_per_atom": 97, "magnetic_order": "none"}, "notes_on_the_results": {"notes": ["The parameters are for atoms at rest. Velocities are for the γ ray of 73 keV. The splitting has the sign of eQVzz, for the ground level's tabulated quadrupole moment Q of +751 mb (Stone, IAEA, INDC(NDS)-0833, 2021).", "By Löwdin's projections in the DFT code, Ir's d orbitals hold 8.41 electrons, and dxy + dx²−y² − (dxz + dyz)/2 − dz² is −0.03, with z along the axis of Vzz. These counts move charge from anions to cations, so they compare only between sites with like neighbours, and to about 0.03 electron. A positive imbalance makes Vzz more positive, but uneven p orbitals, which aren't counted, often outweigh it.", "The isomer shift is against Ir metal, from the density at the nucleus by a straight line that is fitted to the measured shifts of 7 sites. So few sites make the known error itself unsure, and five of them are complex ions, which we calculated in salts of our own choice."]}, "run_times": {"this_property": ["r²SCAN single point with electric field gradients (9 atoms, 3,456 k-points): 67 s on 4 vCPUs (Intel Xeon).", "r²SCAN single point with electric field gradients on a coarser k-mesh as a check (9 atoms, 1,458 k-points): 29 s on 4 vCPUs (Intel Xeon).", "r²SCAN single point (9 atoms, 735 k-points): 41 s on 4 vCPUs (Intel Xeon).", "Together these used 9.1 vCPU-minutes."]}}